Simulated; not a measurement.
{"series": "Permittivity and gap: a (110) superlattice of rock-salt SrO and BaO, stress-free", "what_changes": "the number of planes of each", "about": "These values are gathered from the members' own records, and the series may have further members that aren't given here. A pair of members is compared in the methods that have both. The methods disagree on it if two put it in opposite orders, each by more than any stated margin, and it's otherwise too close to tell if one is within that margin. Signs are counted likewise. A percentage is null where the mean size is within the margin. Agreement between methods doesn't show that they're right.", "quantities": [{"quantity": "1000 over the mean static permittivity", "methods_and_checks": [{"for": ["SrO alone"], "about": "DFT in VASP at 0 K, in small ordered cells, from structures that the learned potential PET-MAD proposed. Each functional has its own relaxations. Of the checks against measurements that bear on such cells, r²SCAN+rVV10 passed 2 and missed none, as the members' records say."}, {"for": ["3 and 1", "2 and 1", "1 and 1", "2 and 2"], "about": "DFT in VASP at 0 K, in small ordered cells, from structures that the learned potential PET-MAD proposed. Each functional has its own relaxations. Of the checks against measurements that bear on such cells, r²SCAN+rVV10 passed 2 and missed none, as the members' records say. None was of a superlattice."}], "members": [{"member": "SrO alone", "r²SCAN+rVV10": 58.7, "PBEsol": 50.9, "LDA": 54.1}, {"member": "3 and 1", "r²SCAN+rVV10": 36.7, "PBEsol": 27.2, "LDA": 25.6}, {"member": "2 and 1", "r²SCAN+rVV10": 35.8, "PBEsol": 27.3, "LDA": 27.5}, {"member": "1 and 1", "note": "By formal charges, its ions' shifts give a polarisation in µC/cm² of 2.2 in r²SCAN+rVV10, 11 in PBEsol and 12.6 in the LDA. Its own record lists a doubt.", "r²SCAN+rVV10": 7.9, "PBEsol": 25.0, "LDA": 30.8}, {"member": "2 and 2", "r²SCAN+rVV10": 31.8, "PBEsol": 23.1, "LDA": 24.4}], "agreement": {"margin": 0.6, "all methods": {"on_each_member's_sign": {"agree": 5, "disagree": 0}, "on_each_pair's_order": {"agree": 6, "disagree": 4}}, "PBEsol against r²SCAN+rVV10": {"on_each_member's_sign": {"agree": 5, "disagree": 0}, "on_each_pair's_order": {"agree": 8, "disagree": 1, "too_close_to_tell": 1}, "mean_difference": -3.48, "mean_absolute_difference_as_percent_of_the_mean_size": 30.2, "mean_absolute_difference_in_changes_between_members_as_percent_of_their_mean_size": 50.8}, "LDA against r²SCAN+rVV10": {"on_each_member's_sign": {"agree": 5, "disagree": 0}, "on_each_pair's_order": {"agree": 6, "disagree": 4}, "mean_difference": -1.7, "mean_absolute_difference_as_percent_of_the_mean_size": 31.8, "mean_absolute_difference_in_changes_between_members_as_percent_of_their_mean_size": 67.3}}}, {"quantity": "the gap, in eV", "methods_and_checks": [{"for": ["SrO alone"], "about": "DFT in VASP at 0 K, in small ordered cells, from structures that the learned potential PET-MAD proposed. Each functional has its own relaxations, but for the hybrids and any G₀W₀, which are on the r²SCAN+rVV10 structures. Of the checks against measurements that bear on such cells, HSE06 passed 1 and missed none, as the members' records say."}, {"for": ["3 and 1", "2 and 1", "1 and 1", "2 and 2"], "about": "DFT in VASP at 0 K, in small ordered cells, from structures that the learned potential PET-MAD proposed. Each functional has its own relaxations, but for the hybrids and any G₀W₀, which are on the r²SCAN+rVV10 structures. Of the checks against measurements that bear on such cells, HSE06 passed 1 and missed none, as the members' records say. None was of a superlattice."}], "members": [{"member": "SrO alone", "r²SCAN+rVV10": 3.75, "PBEsol": 3.19, "LDA": 3.11, "HSE06": 4.81, "dielectric-dependent hybrid": 5.62, "G₀W₀": 5.32}, {"member": "3 and 1", "r²SCAN+rVV10": 2.93, "PBEsol": 2.41, "LDA": 2.26, "HSE06": 4.01, "dielectric-dependent hybrid": 4.74}, {"member": "2 and 1", "r²SCAN+rVV10": 2.86, "PBEsol": 2.36, "LDA": 2.22, "HSE06": 3.93, "dielectric-dependent hybrid": 4.64}, {"member": "1 and 1", "note": "Its own record lists a doubt.", "r²SCAN+rVV10": 2.54, "PBEsol": 2.24, "LDA": 2.11, "HSE06": 3.59, "dielectric-dependent hybrid": 4.27}, {"member": "2 and 2", "r²SCAN+rVV10": 2.58, "PBEsol": 2.11, "LDA": 1.94, "HSE06": 3.64, "dielectric-dependent hybrid": 4.3}], "agreement": {"margin": 0.02, "all methods": {"on_each_member's_sign": {"agree": 5, "disagree": 0}, "on_each_pair's_order": {"agree": 9, "disagree": 1}}, "PBEsol against r²SCAN+rVV10": {"on_each_member's_sign": {"agree": 5, "disagree": 0}, "on_each_pair's_order": {"agree": 9, "disagree": 1}, "mean_difference": -0.47, "mean_absolute_difference_as_percent_of_the_mean_size": 16.0, "mean_absolute_difference_in_changes_between_members_as_percent_of_their_mean_size": 20.6}, "LDA against r²SCAN+rVV10": {"on_each_member's_sign": {"agree": 5, "disagree": 0}, "on_each_pair's_order": {"agree": 9, "disagree": 1}, "mean_difference": -0.604, "mean_absolute_difference_as_percent_of_the_mean_size": 20.6, "mean_absolute_difference_in_changes_between_members_as_percent_of_their_mean_size": 17.3}, "HSE06 against r²SCAN+rVV10": {"on_each_member's_sign": {"agree": 5, "disagree": 0}, "on_each_pair's_order": {"agree": 10, "disagree": 0}, "mean_difference": 1.06, "mean_absolute_difference_as_percent_of_the_mean_size": 36.3, "mean_absolute_difference_in_changes_between_members_as_percent_of_their_mean_size": 2.5}, "dielectric-dependent hybrid against r²SCAN+rVV10": {"on_each_member's_sign": {"agree": 5, "disagree": 0}, "on_each_pair's_order": {"agree": 10, "disagree": 0}, "mean_difference": 1.78, "mean_absolute_difference_as_percent_of_the_mean_size": 60.8, "mean_absolute_difference_in_changes_between_members_as_percent_of_their_mean_size": 13.7}}}, {"quantity": "1000 over the static permittivity normal to the layers", "methods_and_checks": ["DFT in VASP at 0 K, in small ordered cells, from structures that the learned potential PET-MAD proposed. Each functional has its own relaxations. Of the checks against measurements that bear on such cells, r²SCAN+rVV10 passed 2 and missed none, as the members' records say. None was of a superlattice."], "members": [{"member": "3 and 1", "r²SCAN+rVV10": 42.3, "PBEsol": 33.7, "LDA": 35.3}, {"member": "2 and 1", "r²SCAN+rVV10": 42.0, "PBEsol": 33.7, "LDA": 35.9}, {"member": "1 and 1", "note": "By formal charges, its ions' shifts give a polarisation in µC/cm² of 2.2 in r²SCAN+rVV10, 11 in PBEsol and 12.6 in the LDA. Its own record lists a doubt.", "r²SCAN+rVV10": 19.5, "PBEsol": 20.8, "LDA": 25.7}, {"member": "2 and 2", "r²SCAN+rVV10": 36.8, "PBEsol": 28.3, "LDA": 31.1}], "agreement": {"margin": 0.5, "all methods": {"on_each_member's_sign": {"agree": 4, "disagree": 0}, "on_each_pair's_order": {"agree": 5, "disagree": 0, "too_close_to_tell": 1}}, "PBEsol against r²SCAN+rVV10": {"on_each_member's_sign": {"agree": 4, "disagree": 0}, "on_each_pair's_order": {"agree": 5, "disagree": 0, "too_close_to_tell": 1}, "mean_difference": -6.02, "mean_absolute_difference_as_percent_of_the_mean_size": 19.0, "mean_absolute_difference_in_changes_between_members_as_percent_of_their_mean_size": 40.6}, "LDA against r²SCAN+rVV10": {"on_each_member's_sign": {"agree": 4, "disagree": 0}, "on_each_pair's_order": {"agree": 5, "disagree": 0, "too_close_to_tell": 1}, "mean_difference": -3.15, "mean_absolute_difference_as_percent_of_the_mean_size": 17.8, "mean_absolute_difference_in_changes_between_members_as_percent_of_their_mean_size": 54.3}}}, {"quantity": "the permittivity between fields of ±1 MV/cm normal to the layers", "methods_and_checks": ["DFT in VASP at 0 K, in small ordered cells, from structures that the learned potential PET-MAD proposed. Each functional has its own relaxations. For such cells it has no check against measurements."], "members": [{"member": "3 and 1", "r²SCAN+rVV10": 23.7, "PBEsol": 29.7, "LDA": 28.1}, {"member": "2 and 1", "r²SCAN+rVV10": 23.8, "PBEsol": 29.5, "LDA": 27.9}, {"member": "1 and 1", "note": "Its own record lists a doubt.", "r²SCAN+rVV10": 49.4, "PBEsol": 47.3, "LDA": 38.7}, {"member": "2 and 2", "r²SCAN+rVV10": 27.1, "PBEsol": 35.2, "LDA": 32.2}], "agreement": {"margin": 1.2, "all methods": {"on_each_member's_sign": {"agree": 4, "disagree": 0}, "on_each_pair's_order": {"agree": 5, "disagree": 0, "too_close_to_tell": 1}}, "PBEsol against r²SCAN+rVV10": {"on_each_member's_sign": {"agree": 4, "disagree": 0}, "on_each_pair's_order": {"agree": 5, "disagree": 0, "too_close_to_tell": 1}, "mean_difference": 4.42, "mean_absolute_difference_as_percent_of_the_mean_size": 17.7, "mean_absolute_difference_in_changes_between_members_as_percent_of_their_mean_size": 38.4}, "LDA against r²SCAN+rVV10": {"on_each_member's_sign": {"agree": 4, "disagree": 0}, "on_each_pair's_order": {"agree": 5, "disagree": 0, "too_close_to_tell": 1}, "mean_difference": 0.725, "mean_absolute_difference_as_percent_of_the_mean_size": 19.6, "mean_absolute_difference_in_changes_between_members_as_percent_of_their_mean_size": 59.3}}}]}